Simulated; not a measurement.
{"formula": "Ru2SnGe", "space_group": "P4/mmm", "property": "plasma frequency and Fermi velocity", "method": {"name": "r²SCAN", "program": "The DFT code and BoltzTraP2 26.3.1", "known_error": "In our tests on 28 metals, its plasma frequencies missed the measured ones by 13% in the median and were mostly too high, most of all in the magnets Fe and FeSn, at 1.7 and 2.6 times the measured."}, "notes": ["BoltzTraP2 interpolated the bands from 5093 irreducible k-points. The sums over the Fermi surface are at 300 K, without spin–orbit coupling. The plasma frequency is Drude's, unscreened. All electrons are taken to have one mean free path λ, which isn't calculated. Correlations that make electrons heavier are left out."], "structure": {"cell": {"a": 3.094, "c": 6.302}, "sites": [["Ru", "2g", 0, 0, 0.2686], ["Sn", "1c", 0.5, 0.5, 0], ["Ge", "1d", 0.5, 0.5, 0.5]], "relaxed_in": "r²SCAN", "starting_structure": "a calculated one from the Alexandria database"}, "values": {"plasma_frequency_eV": 4.82, "rms_fermi_velocity_1e5_m_per_s": 8.17, "resistivity_times_mean_free_path_1e-16_ohm_m2": 18.7, "lowest_plasma_frequency_eV": 4.53, "highest_plasma_frequency_eV": 4.96, "resistivity_times_mean_free_path_along_best_axis_1e-16_ohm_m2": 17.8, "resistivity_times_mean_free_path_along_worst_axis_1e-16_ohm_m2": 20.5}, "ground_state": {"method": "r²SCAN", "program": "dft", "energy_above_hull_meV_per_atom": 92, "magnetic_order": "none"}, "notes_on_the_results": {"notes": ["The plasma frequency is 4.96 eV in the ab plane and 4.53 along c, with a root mean square of 4.82. On their own k-mesh, these sums have 0.20 states per eV and atom at the Fermi level.", "The resistivity times λ is 17.8 × 10⁻¹⁶ Ω m² in the ab plane and 20.5 along c, with a harmonic mean of 18.7."]}, "run_times": {"this_property": ["r²SCAN single point with band energies, 7 runs (4 atoms, 810 k-points): from 11 s (bands at 126 k-points) to 20 s (bands at 726 k-points) on 4 vCPUs (Intel Xeon), summing to 1.8 min.", "r²SCAN single point with band energies, 3 runs (4 atoms, 810 k-points): from 6 s (bands at 1,928 k-points) to 14 s (bands at 2,546 k-points) on 16 vCPUs, summing to 30 s.", "BoltzTraP2, band interpolation and Boltzmann transport, 4 runs (4 atoms, 5 bands): from 7 s (126 irreducible k-points) to 33 s (1,928 irreducible k-points) on 4 vCPUs (AMD EPYC), summing to 62 s.", "BoltzTraP2, band interpolation and Boltzmann transport (4 atoms, 5 bands, 5,093 irreducible k-points): 2.2 min on 32 vCPUs (AMD EPYC).", "Together these used 91 vCPU-minutes."]}}